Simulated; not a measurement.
{"formula": "Na14Cd2O9", "space_group": "P-3", "property": "point defect", "of": {"defect": "Tb on Na's site", "site": ["Na", "6g", 0.0411, 0.3583, 0.0922]}, "method": {"name": "r²SCAN supercell at one k-point, searched from several starting structures in PBEsol, relaxed in VASP, given its energies by single points in our DFT code, corrected for its size, and set against HSE06's band edges, with the 4f electrons of Tb held in the core, as many as Tb³⁺ has", "program": "VASP 6.6.1 for the supercells' structures, with our DFT code for their energies, our DFT code for the band edges and the permittivity, and pydefect 0.10.1 for the correction", "known_error": "This sort of defect wasn't checked systematically, but donors' levels deeper than 0.1 eV were 0.4 eV from measured ones on average, and anion vacancies' 0.6 eV; any level at which the 4f shell of Tb gains or loses an electron is missing, and so is any charge that needs one; formation energies were 0.5 eV off for Schottky and Frenkel pairs, nearly all in halides, and a like calculation of neutral oxygen vacancies was 0.8 eV off. All those tests but the oxygen vacancies' had VASP's energies for the supercells, and not our DFT code's. The cells weren't relaxed again in our DFT code, which would usually change the energies only slightly."}, "notes": ["Charges from +2 to 0 were calculated, in a supercell of 75 atoms whose images lie 11.5 Å apart. There, at one mean-value k-point, away from Γ, VASP relaxed twelve defect structures with PBEsol, and then, with r²SCAN, the best at each charge that the defect held. A relaxation stops, often at its first step in the second functional, once it is predicted to gain under 4 meV more in the first or 8 meV in the second, and that gain is counted. One that runs out of steps may have up to 50 meV left. The size correction (after Kumagai and Oba) uses a static permittivity of 6.6 to 7.7 by axis. Of three sites it is on the one that is lowest at a charge of +2, by 0.23 and 0.31 eV in PBEsol. Its other charges were started only there, and on another site its levels may differ.", "The 4f electrons of Tb are held in the core, so any band edge, level or trapping that they would bring is left out.", "The remaining notes are on the crystal's structure and ground state.", "The gap of an oxide of Zn, Cd, In or tetravalent Sn in r²SCAN is often half the real one."], "caution": "Some of these results are doubtful; see the notes after them.", "structure": {"cell": {"a": 6.728, "c": 9.374}, "sites": [["Na", "2c", 0, 0, 0.2539], ["Na", "6g", 0.0411, 0.3583, 0.0922], ["Na", "6g", 0.0609, 0.6867, 0.4094], ["Cd", "2d", "1/3", "2/3", 0.7403], ["O", "1a", 0, 0, 0], ["O", "2d", "1/3", "2/3", 0.9753], ["O", "6g", 0.0388, 0.6947, 0.6598]], "relaxed_in": "r²SCAN", "starting_structure": "a calculated one from the Materials Project"}, "values": {"host_band_gap_eV": 2.89, "stable_charges": [2, 1], "further_charges_may_be_stable": true, "transition_levels": [{"charges": "+2/+1", "above_valence_band_eV": null, "below_conduction_band_eV": null}], "formation_energy_with_fermi_level_at_valence_band_top_eV": {"+2": -2.21, "+1": null}, "formation_energy_with_fermi_level_in_mid_gap_eV": 0.68, "growth_for_these_energies": {"favours_the_defect": "most", "chemical_potentials_from_elements_at_0_K_eV": {"Tb": -5.87, "Na": -0.61}, "in_equilibrium_with": ["solid Na₂O from the Materials Project", "solid Na₆CdO₄ from Alexandria", "solid Na₂Cd₁₁ from the Materials Project", "solid NaTbO₂ from the Materials Project"]}}, "ground_state": {"method": "r²SCAN", "program": "our DFT code", "energy_above_hull_meV_per_atom": 2, "magnetic_order": "none"}, "notes_on_the_results": {"notes": ["Aligned by the mean electrostatic potential, HSE06's valence-band top lies 0.69 eV below r²SCAN's, and its conduction-band bottom 0.19 eV above r²SCAN's, whose gap is 2.00 eV with the supercell's settings. Unless it is said below, a deep level stays put while those edges move, so its depth changes by that edge's shift.", "The formation energies and levels are from single points in our DFT code with r²SCAN, at the same k-point, on the structures that VASP relaxed: the perfect cell's and the defect's at a charge of +2. The elements' energies are our DFT code's too, as the chemical potentials are. The structures, the spins, the orbitals that decide which states count and the band masses are VASP's. So are r²SCAN's own gap and band edges above. Our DFT code holds the 4f electrons of Tb in the core too, with an f projector that was set by agreement with VASP.", "The level (+2/+1) isn't settled: at a charge of +1, no state was found that holds its electron, but with a calculated band mass of 0.36 free-electron masses that would be bound too tightly for a hydrogen-like model. It isn't known whether the defect can turn negative.", "At a charge of +2, it has 4 O at 2.17 to 2.21 Å, where Na had 4 O at 2.30 to 2.52 Å and 1 Na at 2.74 Å (of which 1 Na is now 2.99 Å away).", "The competing phases have Tb only as trivalent, so a real phase with another valence could raise the defect's least cost. These energies put the crystal 2 meV per atom above its competing phases of other formulas, which is within the functional's error, so it is taken as level with them, which narrows the chemical potentials' range or fixes them.", "These further numbers aren't settled. With a calculated band mass of 0.36 free-electron masses, a hydrogen-like model would bind the electron at a charge of +1 by roughly 0.37 eV, though it doesn't hold for so tight an orbit.", "Whether a charge more negative than +1 is stable isn't known, since that turns on an energy that this method can't give.", "These numbers aren't settled, and are only for information. With the Fermi level at the valence-band top, the formation energy came out at 0.43 eV or less at a charge of +1 and 3.22 eV or less at 0. A bound isn't a run's energy, but that of the next charge with a weakly bound carrier added.", "O₂ is taken as no richer than at 1000 K and 1 bar, and all else is at 0 K. With the Fermi level less than 1.10 eV above the valence-band top its energy is below zero, so it would form until it had pushed the Fermi level back.", "Only the nearest neighbours are listed, so longer bonds may be left out. HSE06 often makes so wide a gap too narrow, by a few tenths of an eV or, in the widest, by over 2 eV, so levels may lie further from one edge or both than is given, and one just inside the true gap may be missed. The edges' error also passes into the formation energies of charged states, and of those with a shallow or localised carrier."]}, "run_times": {"this_property": ["Our DFT code, r²SCAN single point (25 atoms, 24 k-points): 13 s on 4 vCPUs (AMD EPYC).", "Our DFT code, HSE06 single point (25 atoms, 24 k-points): 55 s on 16 vCPUs (AMD EPYC).", "Our DFT code, r²SCAN single point with band energies (25 atoms, 48 k-points, bands at 4 k-points): 16 s on 4 vCPUs (AMD EPYC).", "Our DFT code, r²SCAN DFPT Γ-point phonons, permittivity and Born charges with their ground state (25 atoms, 48 k-points, further k-points of its own for the field's response): 73 s on 16 vCPUs (AMD EPYC).", "pydefect, finite-size charge corrections, 8 runs: 2 to 3 s each on 4 vCPUs (AMD EPYC), summing to 22 s.", "Our DFT code, r²SCAN single point (75 atoms, 1 k-point, charged cell): 9 s on 16 vCPUs (Intel Xeon).", "Our DFT code, r²SCAN single point (75 atoms, 1 k-point): 22 s on 4 vCPUs (Intel Xeon).", "Its runs, timed or not, include those on the perfect crystal, and any on an element, but not those behind its hull of competing phases."]}}